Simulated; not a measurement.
{"formula": "NbMo2Fe9", "space_group": "R-3m", "property": "orbital make-up of the electronic states", "method": {"name": "r²SCAN, with Löwdin's projections of the states", "program": "our DFT code", "known_error": "In our tests on 61 crystals, our DFT code and VASP agreed within 0.05 eV on a centre and 1 point on a share nine times in ten, but another choice of orbitals often changes a share by 10 to 60% of itself, and typically moves a centre by 0.1 eV, or by 0.3 for an early metal's d and 0.7 for a metal's p."}, "notes": ["Our DFT code projects the states on free atoms' orbitals, made orthogonal by Löwdin's method, and our own script averages over energy, so counts and shares are approximate.", "A shell's centre is the mean energy of the middle 80% of its filled states, over all its element's atoms, and its marks are the means around their 10% and 90% points. Its count includes its share of the bonds, so a formally empty shell has one too.", "Energies are from the Fermi level, and states are counted down to −12 eV, or −17 for Nb 4d and Mo 4d. A shell may have gaps between its marks, so its centre is a mean and needn't be a level. Weight in a distant band can pull a mark far out, and the centre too.", "Densities of states are of both spins, and are converged to about 5%, except beside narrow peaks and in dips. Those at the Fermi level are averaged over about 0.1 eV, so beside a steep edge they take in its tail.", "The rest of the states lies in shells that aren't named, such as most elements' outer s, or in no orbital, as between the atoms. Most metals' empty p shells aren't projected on, so their neighbours' counts and shares take in part of that weight.", "The remaining notes are on the crystal's structure and ground state.", "r²SCAN puts the magnetic metals Cr, Fe and Co too low in energy beside many of their compounds, so one that has been made can seem unstable, most of all where that element is among its competing phases.", "r²SCAN can give a metal moments that are too large, or that the real one lacks, and can choose the wrong order."], "values": {"filled_shells": {"Nb 4d": {"electrons_per_atom": 4.3, "centre_eV": -2.57, "lower_mark_eV": -4.8, "upper_mark_eV": -0.7}, "Mo 4d": {"electrons_per_atom": 5.4, "centre_eV": -2.4, "lower_mark_eV": -4.7, "upper_mark_eV": -0.5}, "Fe 3d": {"electrons_per_atom": 6.7, "centre_eV": -2.7, "lower_mark_eV": -4.7, "upper_mark_eV": -0.9}}, "states_at_the_fermi_level_per_eV_per_atom": 0.81, "mean_states_per_eV_per_atom_in_ranges_from_the_fermi_level": {"−1.5 to 0 eV": 1.1, "−0.3 to 0 eV": 0.65, "0 to 0.3 eV": 0.99, "0 to 1.5 eV": 0.88}, "shares_at_the_fermi_level_percent": {"Fe 3d": 54, "Mo 4d": 23, "Nb 4d": 13, "the rest": 11}, "states_at_the_fermi_level_per_eV_per_atom_of_its_element": {"Nb 4d": 1.24, "Mo 4d": 1.1, "Fe 3d": 0.58}}, "structure": {"cell": {"a": 4.795, "c": 23.602}, "sites": [["Nb", "3a", 0, 0, 0], ["Mo", "6c", 0, 0, 0.1472], ["Fe", "3b", 0, 0, 0.5], ["Fe", "6c", 0, 0, 0.3328], ["Fe", "18h", 0.1655, 0.8345, 0.2483]], "relaxed_in": "r²SCAN", "starting_structure": "a calculated one from the Alexandria database"}, "ground_state": {"method": "r²SCAN", "program": "our DFT code", "energy_above_hull_meV_per_atom": 200, "magnetic_order": "ferrimagnetic"}, "notes_on_the_results": {"notes": ["Within 1.5 eV of the Fermi level the density of states, per eV and atom and averaged over about 0.1 eV, is highest (1.53) at −1.20 eV. Within 1.5 eV of the Fermi level it is lowest (0.62) at −0.20 eV."]}, "run_times": {"this_property": ["Our DFT code, r²SCAN single point with density of states (12 atoms, 9×9×9 k-mesh, 16×16×16 k-mesh for the density of states, spin-polarised): 61 s on 16 vCPUs (AMD EPYC)."]}}